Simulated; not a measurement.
{"formula": "LiCuFeO4", "space_group": "Imma", "property": "refractive index and optical absorption", "method": {"name": "r²SCAN+U by independent particles, moved to HSE06's gap, without excitons, local fields, phonons or spin–orbit coupling", "program": "dft", "known_error": "We have no test on magnets, and in our tests on 54 other crystals with direct gaps over 1.2 eV, it missed the refractive index measured below the gap by 3% on average."}, "notes": ["The onsets share the error of HSE06's gap. In our tests on 44 magnetic insulators of 3d metals, HSE06 missed the measured gap, mostly an edge of absorption, by 0.7 eV on average, and was usually too wide.", "The remaining notes are on the crystal's structure and ground state.", "r²SCAN binds monovalent Cu in oxides too weakly against divalent Cu and the metal, by about 0.1 eV for each Cu atom in our test against measurement. So it makes Cu₂O unstable against CuO and Cu, though the real one is stable.", "In our tests on oxides, the gap in r²SCAN with a U missed measured ones by 0.5 eV on average, and was about as often too wide as too narrow.", "r²SCAN+U can choose the wrong magnetic order, or give one to a crystal that really has none."], "caution": "Some of these results are doubtful; see the notes after them.", "structure": {"cell": {"a": 5.419, "b": 5.519, "c": 9.664}, "sites": [["Li", "4e", 0, 0.25, 0.6452], ["Cu", "4c", 0.25, 0.25, 0.25], ["Fe", "4a", 0, 0, 0], ["O", "8h", 0, 0.0297, 0.2236], ["O", "8i", 0.2257, 0.25, 0.9892]], "relaxed_in": "r²SCAN+U (U = 2.5 eV on Fe)", "starting_structure": "a calculated one from the Materials Project"}, "values": {"refractive_index_at_long_wavelengths": 2.45, "electronic_permittivity": 5.99, "refractive_index_at_589_nm": 2.71, "refractive_index_at_589_nm_by_polarisation": {"along a": 2.85, "along b": 3.01, "along c": 2.19}, "birefringence_at_long_wavelengths": 0.692, "birefringence_at_589_nm": 0.819, "abbe_number": null, "onset_of_direct_absorption_at_1_per_μm_eV": 2.5, "onset_above_band_gap_eV": 0.07, "onset_of_direct_absorption_at_10_per_μm_eV": 2.93, "direct_absorption_at_589_nm_per_μm": 0, "efficiency_of_an_ideal_solar_cell_0.5_μm_thick_by_direct_absorption_percent": 12.2}, "ground_state": {"method": "r²SCAN+U", "program": "dft", "energy_above_hull_meV_per_atom": 58, "magnetic_order": "antiferromagnetic"}, "notes_on_the_results": {"notes": ["Every transition is moved up by 1.39 eV, which makes the least direct gap 2.47 eV, as in HSE06. The band gap in HSE06 is 2.43 eV, and without phonons nothing is absorbed between the two.", "The transition across r²SCAN+U's least direct gap is forbidden or nearly so: its Kane energy 2|p|²/m is under 0.01 eV. The first transition at that point whose mean Kane energy is 1 eV or more lies 1.58 eV higher.", "The polarisations' onsets lie close together: their spread, from where one reaches 1 per μm to where all do, is 0.04 eV.", "Up to 9 eV, the mean ε₂, smoothed by 0.1 eV, has peaks of 4.1 at 3.2 eV and 12 at 4.1 eV.", "The mean index rises by 0.3771 from 656 to 486 nm, for an Abbe number of 4.5, which doesn't count, since the crystal absorbs at or near those wavelengths.", "Sunlight (AM1.5G) offers 7.1 mA/cm² above the band gap of 2.43 eV, of which a film 500 nm thick on a mirror, with no reflection at its front, absorbs 6.2. With only the radiative loss of a perfect absorber with that gap, a film's efficiency would be 12.2%. That is as uncertain as the absorption near the edge.", "The shift exceeds the gap that it corrects, so the strength of the absorption near the edge is uncertain. Where that absorption is strong, the index is uncertain too, even at long wavelengths. In a magnet one shift for all transitions is crude, and those within an ion's own shell, which colour many such crystals, are missing.", "The order of its spins splits polarisations that the given structure makes alike, so the spread of the onsets is unsure, and the birefringence may owe something to that order."]}, "run_times": {"this_property": ["HSE06 single point with band energies (28 atoms, 30 k-points, bands at 6 k-points, spin-polarised): 1.9 min on 16 vCPUs (Intel Xeon).", "r²SCAN+U single point with independent-particle optics (28 atoms, 128 k-points, 64-point k-mesh for the optics, 214 bands, k·p interpolation between the k-points, spin-polarised): 1.8 min on 16 vCPUs (Intel Xeon).", "r²SCAN+U single point with independent-particle optics (28 atoms, 128 k-points, 1 k-point for the optics, 55 empty bands, spin-polarised): 63 s on 16 vCPUs (Intel Xeon).", "Together these used 77 vCPU-minutes."]}}